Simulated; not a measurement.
{"formula": "SnO2", "space_group": "P4_2/mnm", "property": "point defect", "of": {"defect": "F on O's site"}, "method": {"name": "HSE06 supercell at one k-point, with the atoms relaxed from where r²SCAN left them after a search in PBEsol, and corrected for its size, with r²SCAN's changes of energy in a larger supercell of 144 atoms", "program": "VASP 6.6.1, with our DFT code for the band gap and the permittivities, and pydefect 0.10.1 for the correction", "known_error": "Twenty donors' levels were 0.13 eV from measured ones on average, but the eight deeper than 0.1 eV were 0.3 off and the worst 1.2; those tests had no larger supercell and no relaxation in the hybrid."}, "notes": ["Charges from +1 to −1 were calculated, in a supercell of 72 atoms whose images lie 9.5 Å apart. There, at one mean-value k-point, away from Γ, VASP relaxed eight defect structures with PBEsol, and then, with r²SCAN, the best at each charge that the defect held. A relaxation stops, often at its first step in the second functional, once it is predicted to gain under 4 meV more in the first or 8 meV in the second, and that gain is counted. One that runs out of steps may have up to 50 meV left. The size correction (after Kumagai and Oba) uses a static permittivity of 9.6 to 11.9 by axis.", "A DX centre isn't ruled out, since the search has missed that deep state of charge −1 in other such donors. Only the nearest neighbours are listed, so longer bonds may be left out.", "The remaining notes are on the crystal's structure and ground state.", "The gap of an oxide of Zn, Cd, In or tetravalent Sn in r²SCAN is often half the real one."], "caution": "Some of these results are doubtful; see the notes after them.", "structure": {"cell": {"a": 4.76, "c": 3.201}, "sites": [["Sn", "2a", 0, 0, 0], ["O", "4f", 0.3059, 0.3059, 0]], "relaxed_in": "r²SCAN", "starting_structure": "a measured one from the Crystallography Open Database"}, "values": {"host_band_gap_eV": 2.84, "stable_charges": [1, 0], "transition_levels": [{"charges": "+1/0", "above_valence_band_eV": 2.81, "below_conduction_band_eV": 0.03, "kind": "shallow donor"}]}, "ground_state": {"method": "r²SCAN", "program": "our DFT code", "energy_above_hull_meV_per_atom": 0, "magnetic_order": "none"}, "notes_on_the_results": {"notes": ["VASP then relaxed the perfect cell and two of the defect's structures in HSE06, on the same lattice. The perfect cell's atoms hardly moved. The valence-band top is the perfect cell's highest level, moved by r²SCAN's step from its k-point to the true top, and the gap of 2.8 eV is HSE06's by our DFT code. These values leave out spin–orbit coupling, which hardly changes the ground state's gap.", "With r²SCAN, VASP also relaxed the states that are stable or nearly so in a larger supercell, of 144 atoms whose images lie 13.5 Å apart, and corrected them likewise. That changed their energies by 0.00 eV at +1. HSE06 wasn't run in that cell, and its energies at those charges are given the same changes.", "As the Fermi level rises through the gap, the defect's charge goes from +1 to 0. (+1/0) is shallow: no deeper state of its electron was found, and a hydrogen-like model with a calculated band mass of 0.22 free-electron masses binds it by roughly 0.025 eV. No negative state was found to be stable in the gap.", "Counting from the valence-band top, the study from r²SCAN's energies, in the same gap, has (+1/0) shallow, about 0.025 eV from the conduction-band bottom by a hydrogen-like model.", "At a charge of +1, it has 3 Sn at 2.20 Å and 1 O at 2.58 Å, where O had 3 Sn at 2.06 Å and 1 O at 2.61 Å.", "In HSE06 some of the charge is in a band at a charge of 0, so that state is left out.", "The defect's own relaxation in HSE06 gained 0.01 eV at +1.", "These further numbers aren't settled. A state at a charge of 0 isn't counted, since some of the charge is in a band. If it is counted, then by HSE06's own states, at +1 and 0, (+1/0) lies 0.64 eV inside the conduction band. The energy of so spread an electron depends on the cell. At its one k-point, the perfect crystal's lowest empty level lies 1.02 eV above the conduction-band bottom, and the electron gains up to 0.15 eV by exchange with itself.", "A shallow level's depth isn't the hybrid's own, since the model takes its mass and permittivity from the study in r²SCAN. HSE06 often makes so wide a gap too narrow, by a few tenths of an eV or, in the widest, by over 2 eV, so levels may lie further from one edge or both than is given, and one just inside the true gap may be missed."]}, "run_times": {"this_property": ["Our DFT code, r²SCAN single point (6 atoms, 175 k-points): 2 s on 4 vCPUs (AMD EPYC).", "Our DFT code, HSE06 single point (6 atoms, 175 k-points): 9 s on 16 vCPUs (AMD EPYC).", "Our DFT code, r²SCAN single point with band energies (6 atoms, 250 k-points, bands at 4 k-points): 5 s on 4 vCPUs (AMD EPYC).", "Our DFT code, r²SCAN DFPT Γ-point phonons, permittivity and Born charges with their ground state (6 atoms, 192 k-points, further k-points of its own for the field's response): 4 s on one H100 GPU.", "pydefect, finite-size charge corrections, 9 runs: 2 s each on 4 vCPUs, summing to 18 s.", "Its runs, timed or not, include those on the perfect crystal, and the semilocal search for the defect's structures."]}}